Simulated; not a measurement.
{"formula": "EuCu(SeO3)2", "space_group": "C2/c", "property": "Mössbauer parameters", "of": {"nucleus": "151Eu"}, "method": {"name": "r²SCAN", "program": "dft", "known_error": "In our tests its isomer shifts missed 26 measured ones by 1.3 mm/s on average, of a range of 14."}, "notes": ["The parameters are for atoms at rest. Velocities are for the γ ray of 21.54 keV. They are calculated without the U, on the structure and in the magnetic order that r²SCAN+U gave.", "The isomer shift is against EuF₃, from the density at the nucleus by a straight line that is fitted to the measured shifts of 26 sites. It spreads the shifts of Eu(II) about half as widely again as they are measured. For Eu(III) it has held only in oxides and a fluoride. Beside Cl and Br, r²SCAN left that ion partly divalent, and its shift 4 mm/s too low. We haven't compared this nucleus's calculated couplings with measured ones.", "Spin–orbit coupling is left out, which can move the gradients at and beside Eu. In our tests it moved some heavy elements' by next to nothing, and Bi's in Bi₂Se₃ by over half.", "In a metal, Eu that is really trivalent or of intermediate valence can come out too nearly divalent, with a shift that is several mm/s too low.", "The remaining notes are on the crystal's structure and ground state.", "r²SCAN can make the volume of a compound of divalent Eu 5% too small.", "r²SCAN+U can choose the wrong magnetic order, or give one to a crystal that really has none."], "caution": "Some of these results are doubtful; see the notes after them.", "structure": {"cell": {"a": 7.844, "b": 5.237, "c": 14.435, "beta": 91.84}, "sites": [["Eu", "4e", 0, 0.0677, 0.25], ["Cu", "4a", 0, 0, 0], ["Se", "8f", 0.1471, 0.5011, 0.4033], ["O", "8f", 0.05, 0.2092, 0.8877], ["O", "8f", 0.024, 0.2968, 0.0908], ["O", "8f", 0.2058, 0.4312, 0.2946]], "relaxed_in": "r²SCAN+U (U = 3 eV on Cu)", "starting_structure": "a calculated one from the Open Quantum Materials Database"}, "values": {"sites": {"Eu": {"isomer_shift_mm_per_s": -7.3, "quadrupole_coupling_mm_per_s": null}}}, "ground_state": {"method": "r²SCAN+U", "program": "dft", "energy_above_hull_meV_per_atom": 1, "magnetic_order": "ferrimagnetic", "kind_of_order_is_decided_in_this_method": false}, "notes_on_the_results": {"notes": ["At Eu the quadrupole coupling comes out as 3.91 mm/s in size. That isn't given as a value, since a coarser mesh of k-points changes it by 1.63 mm/s.", "No quadrupole coupling is given as a value, since the f shell isn't half full, and this calculation can't be relied on for which of its orbitals are filled.", "No hyperfine field is given, since in our tests at Eu and Gd its contact part was 3 to 8 times the whole measured field.", "The remaining notes are on the crystal's structure and ground state.", "The magnetic order is undecided, since the lowest states are too close to rank with confidence.", "The electrons with a U may settle in several states, and this is the lowest that a search found in this cell.", "r²SCAN puts europium's filled 4f states too high, which often closes a gap, and then makes its magnetic order unreliable. In that functional the crystal's electrons nearly fill whole bands, so the real one may well be a semiconductor."]}, "run_times": {"this_property": ["r²SCAN single point (20 atoms, 30 k-points, spin-polarised): 2.3 min on 4 vCPUs (Intel Xeon).", "r²SCAN single point (20 atoms, 363 k-points, spin-polarised): 1.8 min on 16 vCPUs (AMD EPYC).", "r²SCAN single point with electric field gradients, 2 runs (20 atoms, spin-polarised): 90 s (363 k-points) and 9.9 min (648 k-points) on 16 vCPUs.", "Together these used 3.7 vCPU-hours."]}}